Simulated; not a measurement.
{"formula": "Sr3Zn2Ga4", "space_group": "C2/m", "property": "electric field gradients and quadrupole couplings", "method": {"name": "r²SCAN", "program": "dft", "known_error": "In our tests on 74 crystals, 83 quadrupole couplings of various elements lay typically 10% from the measured ones, and within 25% four times in five, though small ones can be far off."}, "notes": ["The gradients are for atoms at rest. Vzz is the tensor's principal value of largest size. A coupling is the size of eQVzz/h, for the isotope's tabulated quadrupole moment Q (Stone, IAEA, INDC(NDS)-0833, 2021). A site's number counts its element's sites in the structure's order."], "caution": "Some of these results are doubtful; see the notes after them.", "values": {"sites": {"Sr1": {"Vzz_1e21_V_per_m2": 1.56, "asymmetry": 0.75, "isotope": "87Sr", "quadrupole_coupling_size_MHz": 11.5, "highest_NQR_line_MHz": 1.83}, "Sr2": {"Vzz_1e21_V_per_m2": -1.61, "asymmetry": 0.09, "isotope": "87Sr", "quadrupole_coupling_size_MHz": 11.9, "highest_NQR_line_MHz": 1.98}, "Zn": {"Vzz_1e21_V_per_m2": 7.26, "asymmetry": 0.03, "isotope": "67Zn", "quadrupole_coupling_size_MHz": 21.4, "highest_NQR_line_MHz": 6.43}, "Ga1": {"Vzz_1e21_V_per_m2": 4.51, "asymmetry": 0.58, "Vzz_axis": "at 89° to its shortest bond (to Ga)", "isotope": "69Ga", "quadrupole_coupling_size_MHz": 18.6, "highest_NQR_line_MHz": 9.83}, "Ga2": {"Vzz_1e21_V_per_m2": 5.01, "asymmetry": 0.46, "Vzz_axis": "at 87° to its shortest bond (to Ga)", "isotope": "69Ga", "quadrupole_coupling_size_MHz": 20.7, "highest_NQR_line_MHz": 10.7}}}, "structure": {"cell": {"a": 11.955, "b": 4.368, "c": 8.893, "beta": 98.14}, "sites": [["Sr", "2a", 0, 0, 0], ["Sr", "4i", 0.3314, 0, 0.3315], ["Zn", "4i", 0.3904, 0, 0.7223], ["Ga", "4i", 0.0565, 0, 0.3938], ["Ga", "4i", 0.2806, 0, 0.9484]], "relaxed_in": "r²SCAN", "starting_structure": "a calculated one from the Alexandria database"}, "ground_state": {"method": "r²SCAN", "program": "dft", "energy_above_hull_meV_per_atom": 15, "magnetic_order": "none"}, "notes_on_the_results": {"notes": ["By Löwdin's projections, Ga1's p orbital along the axis of Vzz holds 0.90 electrons, and the two across it 0.91 each on average; Ga2's p orbital along the axis of Vzz holds 0.84 electrons, and the two across it 0.84 each on average. These counts move charge from anions to cations, so they compare only between sites with like neighbours, and to about 0.03 electron. In our tests an imbalance of under 0.2 electron followed the gradient poorly.", "At Sr1, Sr2 and Zn, a coarser mesh of k-points may change the gradient by up to a quarter, or by 0.04 × 10²¹ V/m² where it is small."]}, "run_times": {"this_property": ["r²SCAN single point with electric field gradients, 2 runs (9 atoms): 21 s (810 k-points) and 42 s (1,920 k-points) on 16 vCPUs (AMD EPYC).", "r²SCAN single point (9 atoms, 432 k-points): 19 s on 16 vCPUs (AMD EPYC).", "Together these used 22 vCPU-minutes."]}}